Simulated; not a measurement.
{"subject": "Diffusion of one Nb adatom on Mo(110)", "series": ["Adatoms on Mo(110), in which the adatom changes", "Nb adatoms on metals' bcc (110) faces, in which the substrate's metal changes"], "substrate": "The cell has Mo₆₄ and one adatom, in 10.89 × 10.89 Å at 109°, and is 22.2 Å high. It was cut from the bcc crystal (a = 3.143 Å in r²SCAN+rVV10), with close-packed rows along x, and its lowest 32 atoms are held. The clean slab was relaxed in each semilocal method, also from one random shake, which found nothing lower by over 0.02 eV. No other reconstruction was tried, whatever the real face does.", "method": {"r²SCAN+rVV10": "Plane-wave PAW in the DFT code, with a cutoff of 450 eV (the middle of a smooth one), 3 × 3 k-points centred on Γ, Gaussian smearing of 0.15 eV extrapolated to zero, and a dipole correction. Sites and saddles were run without spin, unless a test of each found a lower magnetic state. Each site and saddle is converged to 0.03 eV/Å on DFT's own forces, and each saddle's DFT curvature along its path is negative or nearly zero, unless a doubt says otherwise. Forces had an SCF tolerance of 1e-6 eV an atom, which is looser than the default. Each energy had the default, and the program's search for lower electronic states.", "PBEsol": "Converged in the same way at its own lattice constant (-0.4%), with a cutoff of 420 eV. Its points began at r²SCAN+rVV10's, and it had no search of its own for other sites or paths.", "RPBE": "Converged in the same way at its own lattice constant (+1.0%), with a cutoff of 420 eV. Its points began at r²SCAN+rVV10's, and it had no search of its own for other sites or paths.", "search": "The learned potential PET-MAD-S v1.6.0 and then PET-OMat-S v1.0.0, corrected to this case's 11 r²SCAN+rVV10 points, proposed the structures. From 6 unlike places it found 1 site and traced 2 paths between sites, and 2 exchanges with one surface atom, of which DFT followed the lowest if it came within about 0.6 eV of the hops. Every energy here is DFT's, but which sites a saddle joins, and the stability of each point in other directions, rest on that corrected potential. An exchange that DFT didn't follow can still end far below the adatom's lowest site.", "left_out": "The energies have no zero-point or thermal part, and no spin–orbit coupling. The cell is neutral, and the surface has no defects but those named."}, "known_errors": ["Against 87 measured barriers on flat faces, mostly of metals, r²SCAN+rVV10's median error is 26% (0.08 eV), more often too high than too low, which misses our mark of 20%. Between cases that share an adatom or a substrate and differ by over 0.1 eV, it has the right order in 169 of 186 pairs, with a mean error of 47% of the mean difference. The measurements have errors too, and those of different laboratories sometimes differ severalfold. On the 67 that all three have, the median errors are 25% in r²SCAN+rVV10, 26% in PBEsol and 19% in RPBE.", "Against 26 measured adsorption energies of metal atoms, nearly all on metals, r²SCAN+rVV10's median error is 26% (0.53 eV; always guessing the measured median gives 15%), and it binds too strongly in 21. That misses our mark of 10%.", "A harder search from other starts, begun on another potential, was made for 24 random cases of this sort. It changed none of 31 barriers by over 0.03 eV, and 2 more had a value in only one of the searches. Rearranged structures are only met by chance, and it met one over 0.1 eV below the usual search's lowest in 1 of those cases. In one its lowest site was 1.6 eV (20%) higher.", "In 15 random cases on flat metals, two more layers with a finer k-mesh and more vacuum changed barriers by a mean of 0.01 eV (2% of their mean size) and at most 0.03 eV, and adsorption energies by a mean of 0.04 eV (1% or less of their mean size) and at most 0.14 eV. In 1 case the larger cell gave no barrier. In one more the two cells' lowest sites were unlike structures, 2.8 eV apart.", "In 11 random cases on flat metals, a wider cell changed barriers by a mean of 0.01 eV (3% of their mean size) and at most 0.07 eV, and adsorption energies by a mean of 0.04 eV (1% of their mean size) and at most 0.11 eV. In one more the two cells' lowest sites were unlike structures, 1.1 eV apart."], "meanings": "An adsorption energy is from the clean slab and the free atom, and is negative where the atom binds. A barrier for hopping is the highest saddle on the lowest route that was found from the adatom's lowest site to a copy of it, less that site's energy. A structure counts as rearranged, and not as a site, if an atom of the slab has left its place, or if the adatom lies over 2 Å below where it would touch the slab from above (by covalent radii).", "energies_eV": {"barrier for hopping, in the easiest direction": {"r²SCAN+rVV10": 0.453, "PBEsol": 0.454, "RPBE": 0.433}, "adsorption energy": {"r²SCAN+rVV10": -5.981, "PBEsol": -6.808, "RPBE": -5.667}}, "agreement_between_methods": ["The barrier for hopping spans 0.021 eV among these 3 methods, or 5% of their mean size.", "The adsorption energy spans 1.141 eV among these 3 methods, or 19% of their mean size.", "They agree on the sign of each energy that more than one of them gives."], "rates_per_second": {"about": "At 25, 100, 250 and 400 °C, for crossing one copy of that saddle from the site that its barrier counts from, by transition-state theory with no tunnelling or recrossing. Every method takes r²SCAN+rVV10's prefactors, which treat the adatom alone, on a held slab, as a quantum harmonic oscillator. The prefactors haven't been checked against measurements, and an error of 0.1 eV in a barrier changes a rate 49-fold at 25 °C and 5.6-fold at 400 °C.", "hopping, in the easiest direction": {"prefactor": "1.7e12, 1.7e12, 1.7e12, 1.7e12 (from vibrations of 1.5, 3.7 and 6.7 THz at the site, and 3.3 and 6.8 THz across the saddle)", "r²SCAN+rVV10": "3.7e4, 1.3e6, 7.2e7, 6.8e8", "PBEsol": "3.5e4, 1.2e6, 7.1e7, 6.7e8", "RPBE": "8.0e4, 2.4e6, 1.1e8, 9.6e8", "fastest_over_slowest": "2.3, 1.9, 1.6, 1.4"}}, "routes_in_r²SCAN+rVV10": {"barrier for hopping, in the easiest direction": "Routes of this height span the whole plane. On the corrected potential one of them has 1 move, of 2.7 Å, and advances by (-0.9, 2.6) Å."}, "sites_and_saddles_in_r²SCAN+rVV10": {"lowest site": {"place": "a long bridge (the lattice's own site)", "nearest_neighbours_A": "2 Mo at 2.48, 2 Mo at 2.82", "height_over_the_clean_slab's_outermost_atom_A": 1.9, "most_displaced_atom_of_the_slab": "Mo, by 0.11 Å", "adatom's_Bader_charge_e": 0.33, "adatom's_Hirshfeld_moment_muB": 0.0, "change_in_the_work_function_eV": -0.53, "atoms_around_the_adatom_A": "Nb 0.00 0.00 0.00; Mo -0.92 -1.30 -1.90; Mo 0.92 1.30 -1.90; Mo 1.78 -1.26 -1.79; Mo -1.78 1.26 -1.79; Mo 0.00 0.00 -4.07"}, "saddle of the hop": {"energy_over_the_lowest_site_eV": 0.453, "place": "a short bridge", "nearest_neighbours_A": "2 Mo at 2.41", "height_over_the_clean_slab's_outermost_atom_A": 1.92, "most_displaced_atom_of_the_slab": "Mo, by 0.09 Å", "adatom's_Bader_charge_e": 0.36, "adatom's_Hirshfeld_moment_muB": 0.0, "change_in_the_work_function_eV": -0.5, "adatom's_rough_share_of_the_motion_along_the_path": 0.95, "atoms_around_the_adatom_A": "Nb 0.00 0.00 0.00; Mo 1.44 0.05 -1.94; Mo -1.44 -0.05 -1.94; Mo 0.43 2.51 -1.85; Mo -0.43 -2.51 -1.85; Mo 2.26 -2.55 -1.87; Mo -2.27 2.55 -1.87"}}, "clean_surface": {"work_function_eV": {"r²SCAN+rVV10": 4.75, "PBEsol": 4.72, "RPBE": 4.43}, "top_layer's_d_band_centre_from_the_Fermi_level_eV": {"r²SCAN+rVV10": {"Mo": -0.22}}}, "free_atom": {"moment_muB": {"r²SCAN+rVV10": 5.0, "PBEsol": 5.0, "RPBE": 5.0}, "has_fractional_occupations_in": ["PBEsol"]}, "run_times": ["r²SCAN+rVV10 relaxation of a bulk metal in the DFT code (1 atoms): 9 s on 8 vCPUs (AMD EPYC).", "r²SCAN+rVV10 relaxation of a clean slab (64 atoms): 388 s on 16 vCPUs (AMD EPYC).", "search for sites and paths on the learned potential PET-MAD-S v1.6.0 (65 atoms): 193 s on 8 vCPUs (AMD EPYC).", "r²SCAN+rVV10 single points that steer the search in the DFT code, 3 runs (65 atoms): 40 to 408 s each on 16 vCPUs (AMD EPYC, Intel Xeon, Intel Xeon 6975P-C).", "search for sites and paths on the learned potential PET-OMat-S v1.0.0, corrected to the DFT points so far, 2 runs (65 atoms): 123 to 176 s each on 8 vCPUs (AMD EPYC).", "r²SCAN+rVV10 points that settle a minimum, and its search for lower states, in the DFT code (65 atoms): 822 s on 16 vCPUs (AMD EPYC).", "r²SCAN+rVV10 points that settle a saddle, and its search for lower states, in the DFT code (65 atoms): 1,375 s on 16 vCPUs (Intel Xeon).", "r²SCAN+rVV10 single point of a clean slab, with the search for lower states, in the DFT code (64 atoms): 391 s on 16 vCPUs (AMD EPYC).", "r²SCAN+rVV10 states of a free atom in the DFT code (1 atoms): 89 s on 8 vCPUs (AMD EPYC).", "r²SCAN+rVV10 single points for the adatom's vibrations in the DFT code, 2 runs (65 atoms): 284 to 309 s each on 16 vCPUs (AMD EPYC).", "PBEsol relaxation of a bulk metal in the DFT code (1 atoms): 7 s on 8 vCPUs (AMD EPYC).", "PBEsol relaxation of a clean slab, 2 runs (64 atoms): 19 to 195 s each on 16 vCPUs (AMD EPYC).", "PBEsol single point of a clean slab, with the search for lower states, in the DFT code (64 atoms): 199 s on 16 vCPUs (AMD EPYC).", "PBEsol states of a free atom in the DFT code (1 atoms): 28 s on 8 vCPUs (AMD EPYC).", "PBEsol points that settle a minimum, and its search for lower states, in the DFT code (65 atoms): 184 s on 16 vCPUs (AMD EPYC).", "PBEsol points that settle a saddle, and its search for lower states, in the DFT code (65 atoms): 428 s on 16 vCPUs (Intel Xeon).", "RPBE relaxation of a bulk metal in the DFT code (1 atoms): 7 s on 8 vCPUs (AMD EPYC).", "RPBE relaxation of a clean slab, 2 runs (64 atoms): 21 to 323 s each on 16 vCPUs (AMD EPYC).", "RPBE single point of a clean slab, with the search for lower states, in the DFT code (64 atoms): 215 s on 16 vCPUs (AMD EPYC).", "RPBE states of a free atom in the DFT code (1 atoms): 17 s on 8 vCPUs (AMD EPYC).", "RPBE points that settle a minimum, and its search for lower states, in the DFT code (65 atoms): 635 s on 16 vCPUs (Intel Xeon).", "RPBE points that settle a saddle, and its search for lower states, in the DFT code (65 atoms): 236 s on 16 vCPUs (AMD EPYC)."]}